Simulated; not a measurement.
{"formula": "C13H15Cl2NO2", "space_group": "P-1", "property": "relaxed structure and formation energy", "method": {"name": "r²SCAN+rVV10", "program": "dft", "known_error": "On molecular and organic crystals with hydrogen in our tests, none with a Hubbard U, it put 14 formation energies 0.1 eV per atom below their measured enthalpies, and made volumes 5% too small, on average. Its competing phases and elements may have used any of our builds. Put on one zero, their energies agreed within 0.13 meV per atom in nine of ten, but about one magnetic run in fifty ended in another state."}, "notes": ["DFT took every step of the relaxation. No distortion of lower symmetry was looked for, except any that an order of spins or orbitals brings, so the crystal may be unstable against one.", "The hull is built from a list of measured and predicted phases of these elements, in the same method. Most of those were relaxed by a learned potential and then loosely by DFT, which in a few left the potential's cell as it was.", "The formation energy leaves out zero-point energy, which matters with so much hydrogen, and in our tests those of compounds rich in N–H bonds lay 0.06 to 0.19 eV per atom below their measured enthalpies.", "The cohesive energy is relative to free atoms, and not to free molecules.", "An organic compound can lie far above the hull and still keep, since its bonds change only over high barriers.", "The groups are judged by their atoms' distances, and leave out bonds to metals.", "A label such as C1 counts that element's sites, in the structure's order.", "The formation energy is relative to graphite, H₂ molecules, O₂ molecules, N₂ molecules and Cl₂ molecules.", "Our list of phases has no other structure of this formula, so none was compared.", "In a crystal of molecules, the gap in r²SCAN+rVV10 was typically 35 to 45% narrower than by G₀W₀ in our tests."], "caution": "Some of these results are doubtful; see the notes after them.", "structure": {"cell": {"a": 7.443, "b": 9.094, "c": 10.233, "alpha": 101.29, "beta": 97.43, "gamma": 100.67}, "sites": [["C", "2i", 0.1373, 0.1206, 0.3487], ["C", "2i", 0.1183, 0.3565, 0.2926], ["C", "2i", 0.1798, 0.0638, 0.2253], ["C", "2i", 0.1587, 0.3046, 0.1665], ["C", "2i", 0.1928, 0.1563, 0.1296], ["C", "2i", 0.234, 0.1039, -0.0034], ["C", "2i", 0.2645, 0.9623, 0.952], ["C", "2i", 0.3019, 0.8999, 0.8197], ["C", "2i", 0.3226, 0.7471, 0.7916], ["C", "2i", 0.3154, 0.9823, 0.7176], ["C", "2i", 0.3627, 0.6791, 0.6684], ["C", "2i", 0.3519, 0.9147, 0.5935], ["C", "2i", 0.3799, 0.7653, 0.5709], ["H", "2i", 0.1373, 0.671, 0.167], ["H", "2i", 0.0822, 0.3008, 0.4772], ["H", "2i", 0.1208, 0.0547, 0.4252], ["H", "2i", 0.088, 0.4688, 0.3246], ["H", "2i", 0.1988, 0.9468, 0.2032], ["H", "2i", 0.1605, 0.3793, 0.0958], ["H", "2i", 0.3312, 0.6541, 0.1333], ["H", "2i", 0.2589, 0.8822, 0.0183], ["H", "2i", 0.2369, 0.1854, 0.9318], ["H", "2i", 0.303, 0.6821, 0.869], ["H", "2i", 0.2948, 0.099, 0.7337], ["H", "2i", 0.381, 0.5619, 0.6484], ["H", "2i", 0.3609, 0.9773, 0.5142], ["H", "2i", 0.3185, 0.3819, 0.8058], ["H", "2i", 0.5415, 0.482, 0.0938], ["O", "2i", 0.2117, 0.6702, 0.0955], ["O", "2i", 0.5584, 0.5892, 0.1364], ["N", "2i", 0.1106, 0.265, 0.3808], ["Cl", "2i", 0.0558, 0.2962, 0.6784], ["Cl", "2i", 0.4438, 0.6887, 0.4195]], "relaxed_in": "r²SCAN+rVV10", "before_relaxation": {"source": "a measured one from the Crystallography Open Database", "space_group": "P-1", "cell": {"a": 7.609, "b": 9.104, "c": 10.778, "alpha": 102.5, "beta": 101.84, "gamma": 92.29}, "sites": [["C", "2i", 0.1292, 0.0691, 0.3449], ["C", "2i", 0.1541, 0.3186, 0.3241], ["C", "2i", 0.1681, 0.0164, 0.2253], ["C", "2i", 0.1936, 0.2722, 0.2039], ["C", "2i", 0.2028, 0.118, 0.1507], ["C", "2i", 0.2446, 0.0714, 0.022], ["C", "2i", 0.2581, 0.9293, 0.9616], ["C", "2i", 0.2972, 0.8788, 0.8319], ["C", "2i", 0.3005, 0.7242, 0.7805], ["C", "2i", 0.3307, 0.9788, 0.7554], ["C", "2i", 0.3359, 0.67, 0.658], ["C", "2i", 0.3666, 0.926, 0.6336], ["C", "2i", 0.3687, 0.7718, 0.5861], ["H", "2i", 0.0608, 0.6236, 0.1593], ["H", "2i", 0.104, 0.2485, 0.4689], ["H", "2i", 0.1051, 0.001, 0.3936], ["H", "2i", 0.1473, 0.4208, 0.358], ["H", "2i", 0.1715, 0.9133, 0.1937], ["H", "2i", 0.2146, 0.3433, 0.1571], ["H", "2i", 0.2259, 0.6098, 0.1253], ["H", "2i", 0.2409, 0.8549, 0.006], ["H", "2i", 0.2632, 0.1468, 0.9789], ["H", "2i", 0.2784, 0.656, 0.8296], ["H", "2i", 0.3287, 0.0821, 0.787], ["H", "2i", 0.3373, 0.5669, 0.6254], ["H", "2i", 0.3891, 0.9934, 0.5838], ["H", "2i", 0.3951, 0.3769, 0.8458], ["H", "2i", 0.4579, 0.5274, 0.1131], ["O", "2i", 0.1133, 0.6162, 0.0987], ["O", "2i", 0.4951, 0.6158, 0.1166], ["N", "2i", 0.1254, 0.2177, 0.3926], ["Cl", "2i", 0.1043, 0.3135, 0.6765], ["Cl", "2i", 0.4173, 0.707, 0.4324]]}}, "values": {"formation_energy_eV_per_atom": -0.251, "energy_above_hull_meV_per_atom": 182, "cohesive_energy_eV_per_atom": 4.75, "band_gap_eV": 2.01, "gap_is_direct": true, "least_direct_gap_eV": 2.01, "density_g_per_cm3": 1.46, "volume_Å3_per_atom": 9.96, "magnetic_order": "none", "covalent_groups_of_non_metals_per_formula_unit": {"C13H11ClN": 1, "H2O": 2}, "dimensions_of_bonding": 0, "is_polar": false, "nearest_neighbours_Å": {"H–O": 0.96, "H–N": 1.04, "C–H": 1.08, "C–C": 1.35, "C–Cl": 1.73, "H–Cl": 2.1}, "neighbours": {"C1 and C2": "1 H at 1.08 Å, 1 N at 1.34 to 1.35 Å and 1 C at 1.37 to 1.38 Å (N–C–C 120 to 121°)", "C3, C4, C6, C7, C9, C10, C11 and C12": "1 H at 1.08 to 1.09 Å and 2 C at 1.35 to 1.45 Å (C–C–C 118 to 127°)", "C5 and C8": "3 C at 1.40 to 1.45 Å", "C13": "2 C at 1.39 Å (121° apart) and 1 Cl at 1.73 Å", "H1": "1 O at 0.97 Å, facing 1 Cl at 2.28 Å (O–H···Cl 171°)", "H2": "1 N at 1.04 Å, facing 1 Cl at 2.10 Å (N–H···Cl 158°)", "H3, H4, H5, H6, H8, H9, H10, H11, H12 and H13": "1 C at 1.08 to 1.09 Å", "H7": "1 O at 0.97 Å, facing 1 O at 1.89 Å (O–H···O 158°)", "H14": "1 O at 0.98 Å, facing 1 Cl at 2.12 Å (O–H···Cl 174°)", "H15": "1 O at 0.96 Å, facing 1 O at 2.30 Å (O–H···O 117°)", "O1 and O2": "2 H at 0.96 to 0.98 Å (106° apart)", "N": "1 H at 1.04 Å and 2 C at 1.34 and 1.35 Å (C–N–C 122°)", "Cl1": "2 H at 2.10 and 2.12 Å (110° apart)", "Cl2": "1 C at 1.73 Å"}, "lowest_mixture_of_other_formulas": [{"formula": "C", "share_of_atoms": 0.348}, {"formula": "CH4", "space_group": "I-43m", "share_of_atoms": 0.227, "formation_energy_eV_per_atom": -0.258, "structure_is_from": "the Materials Project"}, {"formula": "NH4Cl", "space_group": "P-43m", "share_of_atoms": 0.182, "formation_energy_eV_per_atom": -0.706, "structure_is_from": "the Materials Project"}, {"formula": "(H3O)Cl·2H2O", "space_group": "Cc", "share_of_atoms": 0.167, "formation_energy_eV_per_atom": -1.036, "structure_is_from": "the Materials Project"}, {"formula": "(H3O)Cl", "space_group": "R3m", "share_of_atoms": 0.076, "formation_energy_eV_per_atom": -0.969, "structure_is_from": "the Materials Project"}], "energy_above_that_mixture_meV_per_atom": 182, "lower_form_from_a_second_start": {"space_group": "P-1", "cell": {"a": 7.275, "b": 9.18, "c": 10.994, "alpha": 109.95, "beta": 86.75, "gamma": 104.55}, "sites": [["C", "2i", 0.1459, 0.0964, 0.3545], ["C", "2i", 0.1279, 0.339, 0.3344], ["C", "2i", 0.1884, 0.0376, 0.227], ["C", "2i", 0.1707, 0.2862, 0.206], ["C", "2i", 0.2026, 0.1327, 0.1481], ["C", "2i", 0.2442, 0.0798, 0.0125], ["C", "2i", 0.2735, 0.9342, 0.9464], ["C", "2i", 0.3109, 0.8768, 0.8098], ["C", "2i", 0.3418, 0.723, 0.7555], ["C", "2i", 0.3162, 0.9672, 0.7284], ["C", "2i", 0.385, 0.6635, 0.6264], ["C", "2i", 0.3569, 0.9079, 0.5992], ["C", "2i", 0.3971, 0.7584, 0.5499], ["H", "2i", 0.2344, 0.6547, 0.1619], ["H", "2i", 0.0807, 0.2821, 0.5031], ["H", "2i", 0.1301, 0.0269, 0.4183], ["H", "2i", 0.0992, 0.4553, 0.3813], ["H", "2i", 0.2093, 0.9178, 0.1899], ["H", "2i", 0.1781, 0.3641, 0.1497], ["H", "2i", 0.4435, 0.6548, 0.1187], ["H", "2i", 0.2706, 0.8496, -0.0039], ["H", "2i", 0.2502, 0.1663, 0.9642], ["H", "2i", 0.3339, 0.6499, 0.816], ["H", "2i", 0.289, 0.0851, 0.7662], ["H", "2i", 0.4122, 0.546, 0.5872], ["H", "2i", 0.3597, 0.9774, 0.5368], ["H", "2i", 0.2238, 0.358, 0.8175], ["H", "2i", 0.6947, 0.5272, 0.0457], ["O", "2i", 0.318, 0.6526, 0.0892], ["O", "2i", 0.6777, 0.6213, 0.1175], ["N", "2i", 0.1178, 0.2446, 0.4059], ["Cl", "2i", -0.0052, 0.3164, 0.6857], ["Cl", "2i", 0.4742, 0.6938, 0.3928]]}}, "measured": ["Measured at an unlisted temperature: a = 7.609 Å, b = 9.104 Å, c = 10.778 Å, α = 102.50°, β = 101.84° and γ = 92.29° (Mondal et al., Photochemical & photobiological sciences : Official journal of the European Photochemistry Association and the European Society for Photobiology, 2011; COD 1515723). The relaxed volume is 7.5% smaller. In the measured cell, the relaxed fractional coordinates put the farthest atom 0.89 Å from its measured place."], "notes_on_the_results": {"notes": ["The crystal's relaxation moved far from the starting structure.", "Its volume ends 7% smaller than in the measured structure from which it began. The calculation leaves out thermal and zero-point expansion.", "The strongest bonds, judged by their lengths, form separate C₁₃H₁₁NCl and H₂O groups and single Cl atoms, and the shortest contact between those is H–O at 1.89 Å. That joins two of one kind of part, and not parts of different kinds. Between atoms other than H it is O–O at 2.82 Å.", "Started from a learned potential's guess instead, DFT relaxes the crystal into another form, with space group P-1 and 10.12 Å³ per atom, which is 5 meV per atom lower.", "Neighbours in that form: C1 and C2 have 1 H at 1.08 Å, 1 N at 1.34 to 1.35 Å and 1 C at 1.37 Å (N–C–C 120 to 121°). C3, C4, C6, C7, C9, C10, C11 and C12 have 1 H at 1.08 to 1.09 Å and 2 C at 1.35 to 1.45 Å (C–C–C 119 to 125°). C5 and C8 have 3 C at 1.40 to 1.45 Å. C13 has 2 C at 1.39 Å (121° apart) and 1 Cl at 1.73 Å. H1 has 1 O at 0.97 Å, and faces 1 Cl at 2.29 Å (O–H···Cl 169°). H2 has 1 N at 1.05 Å, and faces 1 Cl at 2.01 Å (N–H···Cl 171°). H3, H4, H5, H6, H8, H9, H10, H11, H12 and H13 have 1 C at 1.08 to 1.09 Å. H7 and H15 have 1 O at 0.98 Å, and face 1 O at 1.79 to 1.80 Å (O–H···O 161 to 170°). H14 has 1 O at 0.98 Å, and faces 1 Cl at 2.14 Å (O–H···Cl 176°). O1 and O2 have 2 H at 0.97 to 0.98 Å (105 to 107° apart). N has 1 H at 1.05 Å and 2 C at 1.34 and 1.35 Å (C–N–C 122°). Cl1 has 1 H at 2.01 Å. Cl2 has 1 C at 1.73 Å.", "In that form the strongest bonds, judged by their lengths, form separate C₁₃H₁₁NCl and H₂O groups and single Cl atoms, and the shortest contact between those is H–O at 1.79 Å. That joins two of one kind of part, and not parts of different kinds. Between atoms other than H it is O–O at 2.75 Å.", "The other values and the later notes are of the crystal, and not of that form.", "No moments survive from a start with parallel spins.", "The band gap is direct, at the zone-boundary point k = (0.5, 0, 0). The valence bands are as high at the zone-boundary point k = (0.5, −0.5, 0.5), to within 0.01 eV. Here k is in the reciprocal axes of the conventional cell."]}, "run_times": {"relaxation_and_ground_state": ["The learned potential PET-MAD, first guess at the structure, which DFT may not use (66 atoms): 53 s on 4 vCPUs (AMD EPYC).", "r²SCAN+rVV10 single point, 2 runs (66 atoms, 18 k-points, spin-polarised): 22 to 33 s each on 16 vCPUs (Intel Xeon).", "r²SCAN+rVV10 relaxation, 7 runs (66 atoms): from 13 s (12 k-points, 2 steps) to 1.7 min (18 k-points, 22 steps) on 16 vCPUs (Intel Xeon), summing to 5.6 min.", "r²SCAN+rVV10 single point with band energies, 2 runs (66 atoms, 18 k-points): 29 s (bands at 32 k-points) and 40 s (bands at 66 k-points) on 16 vCPUs (Intel Xeon).", "Together these used 2.1 vCPU-hours."]}}